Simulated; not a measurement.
{"formula": "SnW3(PO4)6", "space_group": "P1", "property": "band gap", "method": {"name": "HSE06, without phonons or spin–orbit coupling", "program": "dft", "known_error": "In our one test on a magnet of a 4d or 5d metal HSE06's gap was about 2 eV wider than the measured one, and in 44 magnetic insulators of 3d metals it missed by 0.7 eV on average."}, "notes": ["Those differ slightly, which adds to the error of any difference between the runs, and can by itself fail a check.", "The least direct gap is taken within one spin.", "Spin–orbit coupling, which is left out, may change this gap.", "An atomic sphere holds only a third to three quarters of a 4d or 5d ion's spin.", "Coordinates of k are in the reciprocal axes of the conventional cell.", "The remaining notes are on the crystal's structure and ground state.", "The gap in r²SCAN+U may be too narrow, but a U on Mo or W can also open a gap in a crystal that is really a metal.", "The magnetic orders were compared without spin–orbit coupling, which is strong on W, and can change which is lowest.", "r²SCAN+U can choose the wrong magnetic order, or give one to a crystal that really has none.", "With a U, an order of the d orbitals can distort a crystal far more than it really does."], "caution": "Some of these results are doubtful; see the notes after them.", "values": {"band_gap_eV": 1.25, "gap_type": "indirect, but nearly direct", "valence_top_at": "zone-boundary point k = (0, 0, 0.5)", "conduction_bottom_at": "zone-boundary point k = (0.5, 0, −0.5)", "least_direct_gap_eV": 1.26, "least_direct_gap_at": "zone-boundary point k = (0.5, 0, −0.5)", "band_gap_with_spin_orbit_eV": null, "sizes_of_the_largest_moments_within_atomic_spheres_μB": {"W": 0.91}}, "structure": {"cell": {"a": 8.566, "b": 8.582, "c": 8.921, "alpha": 118.7, "beta": 90.19, "gamma": 119.73}, "sites": [["Sn", "1a", 0, 0, 0], ["W", "1a", 0.2922, 0.5876, 0.8714], ["W", "1a", 0.5013, 0.9992, 0.5053], ["W", "1a", 0.7828, 0.5795, 0.3591], ["P", "1a", 0.1051, 0.7911, 0.1826], ["P", "1a", 0.1808, 0.7939, 0.686], ["P", "1a", 0.3916, 0.5062, 0.1889], ["P", "1a", 0.6162, 0.508, 0.6873], ["P", "1a", 0.6749, 0.0721, 0.1796], ["P", "1a", 0.8945, 0.0743, 0.6809], ["O", "1a", 0.0192, 0.6751, 0.5205], ["O", "1a", 0.0891, 0.274, 0.7309], ["O", "1a", 0.1206, 0.968, 0.1692], ["O", "1a", 0.1419, 0.6496, 0.0135], ["O", "1a", 0.1767, 0.9601, 0.8554], ["O", "1a", 0.1854, 0.6267, 0.7033], ["O", "1a", 0.1948, 0.3221, 0.153], ["O", "1a", 0.2626, 0.8986, 0.3502], ["O", "1a", 0.3688, 0.9243, 0.6551], ["O", "1a", 0.3964, 0.5583, 0.0464], ["O", "1a", 0.4482, 0.7078, 0.3734], ["O", "1a", 0.4565, 0.5422, 0.7436], ["O", "1a", 0.4941, 0.9029, 0.016], ["O", "1a", 0.542, 0.4613, 0.1926], ["O", "1a", 0.5501, 0.2879, 0.6485], ["O", "1a", 0.6265, 0.0624, 0.3448], ["O", "1a", 0.6277, 0.5121, 0.5212], ["O", "1a", 0.739, 0.2902, 0.2188], ["O", "1a", 0.7453, 0.1202, 0.6626], ["O", "1a", 0.7992, 0.6759, 0.845], ["O", "1a", 0.8282, 0.0309, 0.1515], ["O", "1a", 0.8614, 0.8857, 0.4995], ["O", "1a", 0.8774, 0.029, 0.8277], ["O", "1a", 0.9148, 0.6399, 0.183]], "relaxed_in": "r²SCAN+U (U = 3 eV on W)", "starting_structure": "a calculated one from the Materials Project"}, "ground_state": {"method": "r²SCAN+U", "program": "dft", "energy_above_hull_meV_per_atom": 5, "band_gap_eV": 1.41, "band_gap_with_spin_orbit_eV": 1.28, "magnetic_order": "ferromagnetic"}, "notes_on_the_results": {"notes": ["Both edges belong to the majority spin.", "HSE06 can hold up moments and open a false gap in a compound of a 4d or 5d metal that is really a metal, as many ruthenates and molybdates are.", "HSE06 with spin–orbit coupling isn't set up here for magnets. The change that the coupling makes in r²SCAN+U would leave a gap of 1.12 eV, but what it does to this partly filled shell there needn't hold in HSE06.", "The remaining notes are on the crystal's structure and ground state.", "The crystal's relaxation began in space group R3 with 34 atoms in the primitive cell, and didn't keep that symmetry."]}, "run_times": {"this_property": ["HSE06 single point with band energies (34 atoms, 3×3×3 k-mesh, bands at 9 k-points, spin-polarised): 3.2 min on 32 vCPUs (AMD EPYC).", "PBEsol+U single point, 2 runs (34 atoms, 8 k-points, spin-polarised): 33 to 37 s each on 4 vCPUs (AMD EPYC).", "PBEsol+U search for the lowest filling of the orbitals (34 atoms, 8 k-points, spin-polarised, light settings): 6.1 min on 4 vCPUs (AMD EPYC).", "HSE06 single point with band energies (34 atoms, 3×3×3 k-mesh, bands at 9 k-points, spin-polarised): 13 min on 32 vCPUs (AMD EPYC).", "Together these used 9.1 vCPU-hours."]}}